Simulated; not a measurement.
{"formula": "CsCrP2OS6", "space_group": "C2", "property": "band gap", "method": {"name": "HSE06, without phonons or spin–orbit coupling", "program": "dft", "known_error": "In our tests on 44 magnetic insulators of 3d metals, HSE06 missed the measured gap, mostly an edge of absorption, by 0.7 eV on average, and was usually too wide."}, "notes": ["The least direct gap is taken within one spin.", "HSE06's band edges were sought on its k-mesh, at points where the ground state's bands lie at or near their edges, and where its own levels pointed to a narrower gap. So a place that symmetry doesn't fix is usually taken from those bands, and is only rough.", "HSE06 can hold up moments and open a false gap in a compound that is really a metal, as many with one d electron or a mixed valence are.", "Coordinates of k are in the reciprocal axes of the conventional cell.", "The remaining notes are on the crystal's structure and ground state.", "r²SCAN+rVV10 can choose the wrong magnetic order, or give one to a crystal that really has none."], "caution": "The crystal's structure or ground state is in some doubt; see the notes after the results.", "structure": {"cell": {"a": 5.878, "b": 10.073, "c": 9.34, "beta": 97.39}, "sites": [["Cs", "2a", 0, 0, 0], ["Cr", "2b", 0, 0.3814, 0.5], ["P", "4c", 0.0397, 0.7288, 0.6573], ["O", "2b", 0, 0.6508, 0.5], ["S", "4c", 0.0416, 0.607, 0.1957], ["S", "4c", 0.1135, 0.2644, 0.3095], ["S", "4c", 0.1398, 0.9037, 0.3595]], "relaxed_in": "r²SCAN+rVV10", "starting_structure": "a calculated one from the Open Quantum Materials Database"}, "values": {"band_gap_eV": 1.33, "gap_type": "indirect, but nearly direct", "valence_top_at": "near k = (0.24, 1, 0.13)", "conduction_bottom_at": "zone-boundary point k = (0, 1, 0)", "least_direct_gap_eV": 1.35, "least_direct_gap_at": "near k = (0.15, 1, 0.15)"}, "ground_state": {"method": "r²SCAN+rVV10", "program": "dft", "energy_above_hull_meV_per_atom": 184, "band_gap_eV": 0.56, "magnetic_order": "ferromagnetic", "kind_of_order_is_decided_in_this_method": false}, "notes_on_the_results": {"notes": ["At their nearest, the two edges' k-points lie 0.28 Å⁻¹ apart.", "Both edges belong to the majority spin.", "The remaining notes are on the crystal's structure and ground state.", "The crystal's relaxation moved far from the starting structure.", "The magnetic order is undecided, since the lowest states are too close to rank with confidence."]}, "run_times": {"this_property": ["HSE06 single point with band energies (11 atoms, 24 k-points, bands at 7 k-points, spin-polarised): 80 s on 16 vCPUs (Intel Xeon)."]}}